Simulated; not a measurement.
{"formula": "BaPt4Si4", "space_group": "I4/m", "property": "electric field gradients and quadrupole couplings", "method": {"name": "r²SCAN", "program": "dft", "known_error": "These runs use's own PAW data, which differ from the ground state's."}, "notes": ["The gradients are for atoms at rest. Vzz is the tensor's principal value of largest size. A coupling is the size of eQVzz/h, for the isotope's tabulated quadrupole moment Q (Stone, IAEA, INDC(NDS)-0833, 2021).", "Spin–orbit coupling is left out, which can move the gradients at and beside Pt. In our tests it moved some heavy elements' by next to nothing, and Bi's in Bi₂Se₃ by over half.", "We haven't compared a gradient at Pt with measurement, so the known error doesn't cover it."], "caution": "Some of these results are doubtful; see the notes after them.", "values": {"sites": {"Ba": {"Vzz_1e21_V_per_m2": 12.4, "asymmetry": 0.0, "isotope": "137Ba", "quadrupole_coupling_size_MHz": 70.7, "highest_NQR_line_MHz": 35.4}, "Pt": {"Vzz_1e21_V_per_m2": 28.6, "asymmetry": 0.1, "Vzz_axis": "at right angles to c"}, "Si": {"Vzz_1e21_V_per_m2": 3.13, "asymmetry": 0.07}}}, "structure": {"cell": {"a": 8.508, "c": 4.6}, "sites": [["Ba", "2a", 0, 0, 0], ["Pt", "8h", 0.1871, 0.3375, 0], ["Si", "8h", 0.1203, 0.6114, 0]], "relaxed_in": "r²SCAN", "starting_structure": "a calculated one, made by putting other elements into a structure from the Materials Project or the Crystallography Open Database and relaxing it with the learned potential PET-OMat"}, "ground_state": {"method": "r²SCAN", "program": "dft", "energy_above_hull_meV_per_atom": 5, "magnetic_order": "none"}, "notes_on_the_results": {"notes": ["Among the atoms of Pt, Vzz lies along 2 different directions.", "By Löwdin's projections in the DFT code, Pt's d orbitals hold 9.00 electrons, and dxy + dx²−y² − (dxz + dyz)/2 − dz² is −0.24, with z along the axis of Vzz. These counts move charge from anions to cations, so they compare only between sites with like neighbours, and to about 0.03 electron. A positive imbalance makes Vzz more positive, but uneven p orbitals, which aren't counted, often outweigh it.", "The gradient at Pt is what is left of large parts that cancel.", "At Ba and Si, a coarser mesh of k-points may change the gradient by up to a quarter, or by 0.04 × 10²¹ V/m² where it is small.", "The remaining notes are on the crystal's structure and ground state.", "The crystal's relaxation began in space group I4 with 9 atoms in the primitive cell, and ended within 0.03 Å of the higher symmetry of space group I4/m."]}, "run_times": {"this_property": ["r²SCAN single point with electric field gradients (9 atoms, 2,592 k-points): 88 s on 4 vCPUs (Intel Xeon).", "r²SCAN single point with electric field gradients on a coarser k-mesh as a check (9 atoms, 1,215 k-points): 20 s on 4 vCPUs (Intel Xeon).", "r²SCAN single point (9 atoms, 648 k-points): 26 s on 4 vCPUs (AMD EPYC).", "Together these used 8.9 vCPU-minutes."]}}